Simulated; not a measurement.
{"film": "amorphous In₂O₃ (in cells of 150 atoms)", "defect": "an oxygen vacancy", "series": "Oxygen vacancies in amorphous In₂O₃ (in cells of 150 atoms), from site to site", "method": "Plane-wave PAW DFT in our DFT code, at the one k-point (¼, ¼, ¼) and at the film's own fixed lattice. r²SCAN found the structures, with the middle of a smooth cutoff at 330 eV in the searches and then at 540 eV. HSE06, DD-PBE0 and HISS are single points at those structures, at 510 eV. DD-PBE0 has 1/ε∞ = 0.238 of exact exchange, by the film's calculated ε∞, and HISS is a double range-separated hybrid. An even number of electrons was relaxed without spin, and then tested for a lower magnetic state in r²SCAN, but in the hybrids only at saddles with a narrow gap. \"HSE06, relaxed\" is no single point, but has each structure converged again in HSE06. At each charge DFT relaxed starting structures about the site, and for a full shell that stayed there a learned potential proposed more. The lowest form at the site was taken, which needn't be the lowest in the cell. Where hops were searched, it then settled, step by step, into any lower minimum that it reaches with its electrons kept, either over less than 0.2 eV or, if that minimum is no hop away, by a way no higher than its lowest hop. Values are for the settled form unless they say otherwise. A vacancy lies at that O site of the perfect film which is left over when all O are matched to those by the least movement, so it can move while trapped electrons stay on some of the same metals. An ionised one often settles at another site, and its main level then includes that move. Annealing, which wasn't done, would let an ionised one find lower sites and the glass close up further about it, and so raise its levels. Where no other start held two electrons, some moved metals or an O by 1 to 3 Å to make room for them, and how fast such a form arises is unknown. A formation energy has the Fermi level at the conduction edge, counts O from ½O₂ and H from ½H₂ at rest, and has Kumagai and Oba's correction for a charge's images. A level (q/q′) is the Fermi level at which those charges tie. Levels are counted from the same method's conduction edge in the perfect cell, with its atoms at rest, so a negative one is in the gap and a positive one in the band. That edge is at Γ, from a 2×2×2 mesh. Electrons that spread over more than a quarter of the atoms are the band's, and give no value. Atoms' shares and charges, lengths and harmonic wavenumbers are r²SCAN's. A free energy adds the ideal gas and three modes for each atom that comes or goes, and no other change in the film's vibrations or edges. To see whether the glass itself had relaxed, each full shell's form was undone, with any missing O put back in the best of up to 25 holes. A form one hop away wasn't, and may include such a gain. It's the end of one of the lowest few hops, and others may end lower. A metal counts as bonded to O and to H within 2.65 and 2.45 Å for In. A bond to O is broken or made if it passes that by 0.15 Å on both sides. Coordinates are in Å from the O, the vacant site, the H or the middle of two H.", "film's_making": "The film is modelled by 6 cubic and periodic cells of 150 atoms, with no surface and no hydrogen of their own. They're fully oxidised (In at +3), so no cation dopes them, and they have no carriers. A learned potential cooled each from a melt, at 30 K/ps from 1,900 to 700 K, at no pressure. 6 more of this film's cells were dropped for beginning to crystallise. r²SCAN relaxed the cells to zero pressure, though a cube keeps a shear stress, mostly of 1 to 2 GPa, and aged them: it put a vacancy (neutral, and +2) or a proton at each O, or a hydride beside each metal atom, relaxed, undid that and relaxed again, and kept forms that were over 0.04 eV lower with no O–O or metal–metal bond. A wider search can still find lower ones. A sputtered or ALD film isn't made so, and its structure may differ.", "known_errors": "A random sample of defects was repeated, across some tens of amorphous oxides of In or Sn with various other cations. At the same structures, 34 r²SCAN levels differed in VASP by 0.03 eV, and 70 formation energies by 0.05 (root mean squares; 2 and 4% of the gap). From each method's conduction edge, 136 levels lay on average 0.53 eV higher in r²SCAN than in the RPA with G₀W₀'s edge, and 0.38 higher in HSE06 (20 and 14% of G₀W₀'s gap). DD-PBE0's and HISS's differed from the RPA's by 2 and 4% of it (root mean squares), though their gaps are 19 and 23% wider. None of those was a one-electron level, or that of a hydroxyl's own search. The following tests are of the same methods in amorphous In–Ga–Zn oxides, and not in this film. At 34 sites r²SCAN's search was repeated with twice the effort and another seed. Of their 60 forms, 49 kept their energy within 0.05 eV. Seven came out lower, by up to 0.4 eV (about 30% of r²SCAN's gap), and four higher, by up to 0.75. Forms in five compositions were relaxed again in cells eight times as large, in r²SCAN at the lower cutoff and with no new search. Some bare vacancies then gave their electrons to the band, and fell by 0.4 to 1.5 eV (30% of r²SCAN's gap or more), so the small cell can hold forms that a film wouldn't. They were all three neutral ones whose filled level lay within 0.3 eV of the conduction edge, three of 13 from there to 0.7, and seven of nine at +1 within 0.6, but none of 13 deeper forms. With electrons kept at the defect, 39 levels moved by 0.05 eV (root mean square; 4% of that gap), and 81 formation energies by 0.06, but 20 others, in which more than five atoms move over 0.5 Å, by 0.18 (15%). Where the ionised vacancy barely stays at its site, how far it settles depends on the search. ", "lab_check": "Nothing that this method gives for defects in this film has been checked against measurements. Against six measured amorphous oxides with Sn or Mg, HSE06's gaps were on average 31% too narrow, and HISS's and DD-PBE0's 12 and 15% off (root mean squares). What follows is of the same method in oxides of In, Ga and Zn alone. We found no measured thermodynamic level or formation energy of this defect in an amorphous film, so those and their trends with composition are unchecked. In crystalline ZnO, each method makes the vacancy deep, with no stable +1 charge, as is observed. Its filled level's depth there was 32% (1.0 eV) less than its absorption peak's energy in HSE06, which misses our bar of 0.8 eV, and 9 to 11% less in DD-PBE0 and HISS. With no bar set, 53 neutral vacancies' filled levels in amorphous InGaZnO₄ were compared with the mean optical depths of states in two sorts of transistor, which were put down to vacancies only by comparison with DFT. On average HSE06's were 17 and 31% too shallow, DD-PBE0's 36 and 13% too deep, and HISS's within 15%. HSE06's gap of amorphous InGaZnO₄ is 21% under measured ones, and DD-PBE0's and HISS's are 8 to 9% over.", "cell": {"atoms": "In60 O90", "side_Å": 12.61, "film's_density_g/cm³": 7.01}, "site": "cell 2, site 101 (In4), an O that was chosen at random, apart from its cell's others", "that_O_in_the_perfect_film": {"its_metals_(and_how_many_O_each_has)": "In at 2.11 Å (6 O), In at 2.11 Å (5 O), In at 2.24 Å (6 O), In at 2.32 Å (6 O)", "Bader_charge_e": -1.28, "electron's_potential_energy_over_the_mean_at_O_eV": -0.03, "atoms_within_3.5_Å_xyz": "O 0.00 0.00 0.00; In 0.34 -1.64 -1.28; In -1.79 0.98 0.54; In 0.43 -1.20 1.84; In 1.33 1.86 0.41; O 1.95 -1.87 0.53; O -1.46 -0.06 2.34; O 1.42 0.72 2.28; O -0.53 -0.07 -2.79; O -0.52 2.52 1.35; O 1.18 2.16 -1.80; O -3.01 -0.34 -0.64; O -0.91 -2.86 1.30; O 2.06 -1.17 -2.39; O 3.31 0.91 -0.11"}, "cell's_gap_eV": {"r²SCAN": 0.78, "HSE06": 1.74, "DD-PBE0": 2.32, "HISS": 2.67, "HSE06, relaxed": 1.84}, "calculated_static_permittivity_in_the_correction": 16.6, "charges": [{"charge": "+2", "starting_structures": "28, of which 2 went to another place or bonding", "has_settled_at_another_O_site": {"its_metals_(and_how_many_O_each_has)": "In at 2.13 Å (5 O), In at 2.19 Å (6 O), In at 2.19 Å (6 O), In at 2.33 Å (7 O)", "Bader_charge_e": -1.29, "electron's_potential_energy_over_the_mean_at_O_eV": 0.21}, "from_the_chosen_site_Å": 5.38, "film's_change": {"furthest_move": "O by 2.49 Å", "move_over_0.5_Å": "4 O and 1 In", "bonds_broken": "4 In–O", "bonds_made": "7 In–O"}, "atoms_within_3.5_Å_xyz": "O -0.71 1.13 -0.72; In -0.07 1.42 1.53; In -0.50 -0.50 -2.28; In 1.66 -1.74 0.30; O -0.74 -0.41 2.43; O -1.79 -1.72 -1.04; In -1.84 -1.70 1.11; O 2.61 -0.24 -0.88; O 2.21 -0.33 1.74; O 0.77 -2.26 -1.72; In 0.72 2.52 -1.50; O 0.01 -2.89 0.98; O 1.00 0.95 -2.89; O -2.13 1.99 1.42; O 0.92 3.17 0.56", "formation_energy_eV": {"r²SCAN": 1.64, "HSE06": 1.7, "DD-PBE0": 2.22, "HISS": 2.82, "HSE06, relaxed": 1.77}, "of_which_the_images'_correction_in_r²SCAN_eV": 0.31, "a_lower_form_one_hop_away": {"hop": "the vacancy moves", "barrier_in_r²SCAN_eV": 0.88, "formation_energy_eV": {"r²SCAN": 1.4, "HSE06": 1.35, "DD-PBE0": 1.89, "HISS": 2.32, "HSE06, relaxed": 1.42}}, "formation_energy_at_the_chosen_site,_before_it_settles_eV": {"r²SCAN": 2.31, "HSE06": 2.3, "DD-PBE0": 2.83, "HISS": 3.35, "HSE06, relaxed": 2.33}, "to_add_for_a_free_energy_eV": {"for its O, against 0.2 bar of O₂": {"100 °C": -0.39}}}, {"charge": "+1", "starting_structures": "1, of which 1 gave electrons to the conduction band", "no_form": "r²SCAN found none here, and the hybrids weren't tried."}, {"charge": "0", "starting_structures": "53, of which 53 gave electrons to the conduction band", "no_form": "r²SCAN found none here, and the hybrids weren't tried."}], "level_(+2/0)_from_the_conduction_edge_eV": "None was found: in r²SCAN no starting structure held further electrons at the defect while that stayed at its site, so there it's a shallow donor.", "note_on_the_runs": "A run of rough relaxations has up to four, with the time of all and the steps of the longest.", "run_times": ["rough r²SCAN relaxations of a search, in our DFT code, 33 runs (149 to 150 atoms): 46 to 1,818 s each on 4 vCPUs (AMD EPYC, Intel Xeon).", "relaxations with a learned potential, and not DFT (149 atoms): 7 s on one shared H100.", "r²SCAN relaxation and single point, in our DFT code, 4 runs (149 to 150 atoms): 230 to 494 s each on 8 vCPUs (AMD EPYC, Intel Xeon).", "single points in HSE06, DD-PBE0, HISS, with the search for lower states, in our DFT code, 2 runs (149 atoms): 642 to 645 s each on 16 vCPUs (AMD EPYC).", "HSE06 relaxation and single point, in our DFT code, 2 runs (149 atoms): 449 to 455 s each on 16 vCPUs (AMD EPYC, Intel Xeon).", "the molecule O₂ in each method, in our DFT code (2 atoms): 202 s on 8 vCPUs (AMD EPYC).", "r²SCAN force constants by finite differences, in our DFT code (150 atoms): 218 s on 8 vCPUs (AMD EPYC).", "single points in HSE06, DD-PBE0, HISS, with the search for lower states, in our DFT code (150 atoms): 45 s on one H100.", "HSE06 relaxation and single point, in our DFT code (150 atoms): 25 s on one H100.", "single points in r²SCAN, HSE06, DD-PBE0, HISS, with the search for lower states, in our DFT code (150 atoms): 3,987 s on 32 vCPUs (Intel Xeon).", "single points in HSE06, with the search for lower states, in our DFT code (150 atoms): 543 s on 32 vCPUs (AMD EPYC)."]}